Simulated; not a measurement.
{"formula": "NaLa(SO4)2·H2O", "space_group": "P3_121", "property": "Raman spectrum", "method": {"name": "harmonic modes at Γ, from force constants, Born charges and Raman tensors by perturbation theory in r²SCAN, with Placzek's formula for a powder's areas at 532 nm and 300 K, off resonance", "program": "The DFT code, with our own scripts for the modes, their symmetries and their areas", "known_error": "In our tests on 40 insulators, half of 110 measured Raman lines were met within 1.4%, and nine in ten within 7%; none of those crystals had an imaginary mode at Γ."}, "notes": ["Strongest means of largest area. Widths aren't calculated, and a narrow line may stand taller.", "A mode whose frequency is imaginary or zero has no Raman strength.", "Only a few kinds of bond are examined in naming a mode's motion, so it may also stretch others.", "Polar modes are given at their transverse frequencies, with only the Raman area that is scattered within about 15 cm⁻¹ of those. Their longitudinal and oblique waves scatter at other frequencies, and are left out of the lines, the total and the shares.", "A negative frequency is an imaginary one.", "Stability away from Γ wasn't calculated.", "The remaining notes are on the crystal's structure and ground state.", "The gap in r²SCAN is typically 20 to 30% too narrow, by our tests."], "caution": "Some of these results are doubtful; see the notes after them.", "structure": {"cell": {"a": 7.075, "c": 12.956}, "sites": [["Na", "3a", 0.4759, 0, "1/3"], ["La", "3b", 0.435, 0, "5/6"], ["H", "6c", 0.06, 0.9534, 0.5311], ["S", "6c", 0.0119, 0.4551, 0.413], ["O", "3b", 0.0762, 0, "5/6"], ["O", "6c", 0.1171, 0.6191, 0.8459], ["O", "6c", 0.1322, 0.3953, 0.9854], ["O", "6c", 0.1345, 0.64, 0.3412], ["O", "6c", 0.1607, 0.4068, 0.473]], "relaxed_in": "r²SCAN", "starting_structure": "a measured one from the Crystallography Open Database"}, "values": {"lines_allowed_by_symmetry": 65, "strongest_line_cm-1": null, "strongest_line_percent_of_area": null, "strongest_line_efficiency_1e-9_per_cm_per_sr": null, "total_efficiency_1e-9_per_cm_per_sr": null, "lines": [{"frequency_cm-1": -122, "symmetry": "E", "area_percent_of_strongest": null, "kinetic_energy_and_motion": "O 55%, H 41%"}, {"frequency_cm-1": 46, "symmetry": "E", "area_percent_of_strongest": null, "kinetic_energy_and_motion": "O 52%, La 38%"}, {"frequency_cm-1": 63, "symmetry": "A1", "area_percent_of_strongest": null, "kinetic_energy_and_motion": "La 57%, O 30%"}, {"frequency_cm-1": 67, "symmetry": "E", "area_percent_of_strongest": null, "kinetic_energy_and_motion": "O 63%, La 24%"}, {"frequency_cm-1": 90, "symmetry": "A1", "area_percent_of_strongest": null, "kinetic_energy_and_motion": "O 58%, S 27%; shifts SO₄ groups"}, {"frequency_cm-1": 92, "symmetry": "E", "area_percent_of_strongest": null, "kinetic_energy_and_motion": "O 74%"}, {"frequency_cm-1": 107, "symmetry": "E", "area_percent_of_strongest": null, "kinetic_energy_and_motion": "O 71%"}, {"frequency_cm-1": 114, "symmetry": "E", "area_percent_of_strongest": null, "kinetic_energy_and_motion": "O 50%, Na 22%"}, {"frequency_cm-1": 119, "symmetry": "E", "area_percent_of_strongest": null, "kinetic_energy_and_motion": "O 40%, Na 28%, La 23%"}, {"frequency_cm-1": 122, "symmetry": "A1", "area_percent_of_strongest": null, "kinetic_energy_and_motion": "Na 58%, O 27%"}, {"frequency_cm-1": 125, "symmetry": "E", "area_percent_of_strongest": null, "kinetic_energy_and_motion": "O 49%, Na 44%"}, {"frequency_cm-1": 135, "symmetry": "E", "area_percent_of_strongest": null, "kinetic_energy_and_motion": "O 38%, Na 28%, La 24%"}, {"frequency_cm-1": 137, "symmetry": "A1", "area_percent_of_strongest": null, "kinetic_energy_and_motion": "O 78%, S 20%; shifts SO₄ groups"}, {"frequency_cm-1": 142, "symmetry": "A1", "area_percent_of_strongest": null, "kinetic_energy_and_motion": "O 89%; turns SO₄ groups"}, {"frequency_cm-1": 143, "symmetry": "E", "area_percent_of_strongest": null, "kinetic_energy_and_motion": "O 77%"}, {"frequency_cm-1": 152, "symmetry": "E", "area_percent_of_strongest": null, "kinetic_energy_and_motion": "O 55%, Na 26%"}, {"frequency_cm-1": 158, "symmetry": "E", "area_percent_of_strongest": null, "kinetic_energy_and_motion": "Na 56%, O 36%"}, {"frequency_cm-1": 161, "symmetry": "A1", "area_percent_of_strongest": null, "kinetic_energy_and_motion": "O 45%, Na 26%, S 16%"}, {"frequency_cm-1": 169, "symmetry": "E", "area_percent_of_strongest": null, "kinetic_energy_and_motion": "O 58%, Na 23%"}, {"frequency_cm-1": 177, "symmetry": "E", "area_percent_of_strongest": null, "kinetic_energy_and_motion": "O 61%, S 18%, La 16%; shifts SO₄ groups"}, {"frequency_cm-1": 181, "symmetry": "A1", "area_percent_of_strongest": null, "kinetic_energy_and_motion": "O 88%; turns SO₄ groups"}, {"frequency_cm-1": 190, "symmetry": "E", "area_percent_of_strongest": null, "kinetic_energy_and_motion": "O 68%"}, {"frequency_cm-1": 192, "symmetry": "E", "area_percent_of_strongest": null, "kinetic_energy_and_motion": "O 50%, Na 20%, S 17%"}, {"frequency_cm-1": 202, "symmetry": "E", "area_percent_of_strongest": null, "kinetic_energy_and_motion": "O 80%; turns SO₄ groups"}, {"frequency_cm-1": 202, "symmetry": "A1", "area_percent_of_strongest": null, "kinetic_energy_and_motion": "O 87%; turns SO₄ groups"}, {"frequency_cm-1": 213, "symmetry": "E", "area_percent_of_strongest": null, "kinetic_energy_and_motion": "O 89%; turns SO₄ groups"}, {"frequency_cm-1": 222, "symmetry": "E", "area_percent_of_strongest": null, "kinetic_energy_and_motion": "O 41%, La 33%, S 18%"}, {"frequency_cm-1": 299, "symmetry": "E", "area_percent_of_strongest": null, "kinetic_energy_and_motion": "O 78%; shifts H₂O groups"}, {"frequency_cm-1": 303, "symmetry": "A1", "area_percent_of_strongest": null, "kinetic_energy_and_motion": "O 79%; shifts H₂O groups"}, {"frequency_cm-1": 320, "symmetry": "E", "area_percent_of_strongest": null, "kinetic_energy_and_motion": "H 68%, O 29%; turns H₂O groups"}, {"frequency_cm-1": 353, "symmetry": "E", "area_percent_of_strongest": null, "kinetic_energy_and_motion": "H 68%, O 30%; turns H₂O groups"}, {"frequency_cm-1": 378, "symmetry": "A1", "area_percent_of_strongest": null, "kinetic_energy_and_motion": "H 88%; turns H₂O groups"}, {"frequency_cm-1": 418, "symmetry": "E", "area_percent_of_strongest": null, "kinetic_energy_and_motion": "O 92%; bends SO₄ groups"}, {"frequency_cm-1": 430, "symmetry": "E", "area_percent_of_strongest": null, "kinetic_energy_and_motion": "O 95%; bends SO₄ groups"}, {"frequency_cm-1": 437, "symmetry": "A1", "area_percent_of_strongest": null, "kinetic_energy_and_motion": "O 99%; bends SO₄ groups"}, {"frequency_cm-1": 467, "symmetry": "E", "area_percent_of_strongest": null, "kinetic_energy_and_motion": "O 65%, H 34%; bends SO₄ groups"}, {"frequency_cm-1": 474, "symmetry": "A1", "area_percent_of_strongest": null, "kinetic_energy_and_motion": "O 100%; bends SO₄ groups"}, {"frequency_cm-1": 487, "symmetry": "E", "area_percent_of_strongest": null, "kinetic_energy_and_motion": "O 59%, H 38%; bends SO₄ groups"}, {"frequency_cm-1": 498, "symmetry": "E", "area_percent_of_strongest": null, "kinetic_energy_and_motion": "O 87%; bends SO₄ groups"}, {"frequency_cm-1": 583, "symmetry": "A1", "area_percent_of_strongest": null, "kinetic_energy_and_motion": "O 74%, S 25%; bends SO₄ groups"}, {"frequency_cm-1": 584, "symmetry": "E", "area_percent_of_strongest": null, "kinetic_energy_and_motion": "O 75%, S 24%; bends SO₄ groups"}, {"frequency_cm-1": 596, "symmetry": "E", "area_percent_of_strongest": null, "kinetic_energy_and_motion": "O 79%, S 21%; bends SO₄ groups"}, {"frequency_cm-1": 597, "symmetry": "A1", "area_percent_of_strongest": null, "kinetic_energy_and_motion": "O 79%, S 21%; bends SO₄ groups"}, {"frequency_cm-1": 605, "symmetry": "E", "area_percent_of_strongest": null, "kinetic_energy_and_motion": "O 78%, S 22%; bends SO₄ groups"}, {"frequency_cm-1": 612, "symmetry": "E", "area_percent_of_strongest": null, "kinetic_energy_and_motion": "O 79%, S 20%; bends SO₄ groups"}, {"frequency_cm-1": 649, "symmetry": "E", "area_percent_of_strongest": null, "kinetic_energy_and_motion": "O 75%, S 23%; bends SO₄ groups"}, {"frequency_cm-1": 657, "symmetry": "A1", "area_percent_of_strongest": null, "kinetic_energy_and_motion": "O 77%, S 23%; bends SO₄ groups"}, {"frequency_cm-1": 659, "symmetry": "E", "area_percent_of_strongest": null, "kinetic_energy_and_motion": "O 81%, S 18%; bends SO₄ groups"}, {"frequency_cm-1": 997, "symmetry": "E", "area_percent_of_strongest": null, "kinetic_energy_and_motion": "O 100%; stretches S–O symmetrically"}, {"frequency_cm-1": 999, "symmetry": "E", "area_percent_of_strongest": null, "kinetic_energy_and_motion": "O 99%; stretches S–O symmetrically"}, {"frequency_cm-1": 1002, "symmetry": "A1", "area_percent_of_strongest": null, "kinetic_energy_and_motion": "O 99%; stretches S–O symmetrically"}, {"frequency_cm-1": 1091, "symmetry": "E", "area_percent_of_strongest": null, "kinetic_energy_and_motion": "O 56%, S 44%; stretches S–O antisymmetrically"}, {"frequency_cm-1": 1092, "symmetry": "A1", "area_percent_of_strongest": null, "kinetic_energy_and_motion": "O 57%, S 43%; stretches S–O antisymmetrically"}, {"frequency_cm-1": 1097, "symmetry": "E", "area_percent_of_strongest": null, "kinetic_energy_and_motion": "O 55%, S 44%; stretches S–O antisymmetrically"}, {"frequency_cm-1": 1104, "symmetry": "A1", "area_percent_of_strongest": null, "kinetic_energy_and_motion": "O 56%, S 43%; stretches S–O antisymmetrically"}, {"frequency_cm-1": 1119, "symmetry": "E", "area_percent_of_strongest": null, "kinetic_energy_and_motion": "O 56%, S 44%; stretches S–O antisymmetrically"}, {"frequency_cm-1": 1121, "symmetry": "E", "area_percent_of_strongest": null, "kinetic_energy_and_motion": "O 56%, S 43%; stretches S–O antisymmetrically"}, {"frequency_cm-1": 1125, "symmetry": "A1", "area_percent_of_strongest": null, "kinetic_energy_and_motion": "O 55%, S 44%; stretches S–O antisymmetrically"}, {"frequency_cm-1": 1150, "symmetry": "E", "area_percent_of_strongest": null, "kinetic_energy_and_motion": "O 55%, S 44%; stretches S–O antisymmetrically"}, {"frequency_cm-1": 1207, "symmetry": "E", "area_percent_of_strongest": null, "kinetic_energy_and_motion": "O 54%, S 45%; stretches S–O antisymmetrically"}, {"frequency_cm-1": 1609, "symmetry": "E", "area_percent_of_strongest": null, "kinetic_energy_and_motion": "H 91%; bends H₂O groups"}, {"frequency_cm-1": 1613, "symmetry": "A1", "area_percent_of_strongest": null, "kinetic_energy_and_motion": "H 91%; bends H₂O groups"}, {"frequency_cm-1": 3714, "symmetry": "A1", "area_percent_of_strongest": null, "kinetic_energy_and_motion": "H 96%; stretches O–H symmetrically"}, {"frequency_cm-1": 3715, "symmetry": "E", "area_percent_of_strongest": null, "kinetic_energy_and_motion": "H 96%; stretches O–H symmetrically"}, {"frequency_cm-1": 3779, "symmetry": "E", "area_percent_of_strongest": null, "kinetic_energy_and_motion": "H 93%; stretches O–H antisymmetrically"}], "optical_modes_by_where_symmetry_allows_them": {"Raman": "21A1", "infrared": "23A2", "Raman and infrared": "44E"}, "mean_electronic_permittivity": 2.55}, "ground_state": {"method": "r²SCAN", "program": "dft", "energy_above_hull_meV_per_atom": 0, "magnetic_order": "none"}, "notes_on_the_results": {"notes": ["Its lines under 50 cm⁻¹ aren't counted among the strongest, in the shares or in the efficiencies. They lie close to the laser's own line, and their areas go nearly as the inverse square of an unsure frequency. As calculated, and in percent of the strongest line above 50 cm⁻¹, the area is 1 at 46 cm⁻¹.", "By the unsettled areas, the line of largest area above 50 cm⁻¹, at 1002 cm⁻¹ and of symmetry A1, has an efficiency of 65.0 × 10⁻⁹ per cm and steradian, and 26% of the area of all the transverse lines above 50 cm⁻¹. Together, they have 252 × 10⁻⁹ per cm and steradian.", "No strongest line or area counts as a value, since the structure is unstable as calculated.", "In the vibration at 1002 cm⁻¹, with the largest move of an atom taken as 0.1 Å, the first-order changes of length include +0.08 to +0.11 Å for S–O (1.47 to 1.49 Å long), −0.08 to 0.00 Å for Na–O (2.46 to 2.90 Å long, and changing most at 2.46) and −0.07 to 0.00 Å for La–O (2.51 to 2.60 Å long, and changing most at 2.51).", "For the three strongest lines above 50 cm⁻¹ by the unsettled areas, the sites with at least 15% of the kinetic energy are: O3 (29%), O4 (25%), O5 (24%) and O2 (22%) in the A1 line at 1002 cm⁻¹; H (96%) in the A1 line at 3714 cm⁻¹; S (44%) and O2 (26%) in the E line at 1150 cm⁻¹. An element's sites are numbered in the structure's order.", "An imaginary frequency means that in r²SCAN the crystal would distort along that vibration. Moving the atoms along the vibration at 148i cm⁻¹ would lower the space group to P3_1.", "An imaginary mode, A2 at 148i cm⁻¹, isn't Raman-active, and so isn't among the lines.", "The remaining notes are on the crystal's structure and ground state.", "Learned potentials relaxed some other structures of this formula and put them higher, and DFT didn't calculate them, so one may still be lower."]}, "run_times": {"this_property": ["r²SCAN DFPT Γ-point phonons, permittivity and Born charges with their ground state (45 atoms, 36 k-points, further k-points of its own for the field's response): 4.6 min on 16 vCPUs (Intel Xeon).", "r²SCAN DFPT Raman tensors and χ⁽²⁾ with their ground state (45 atoms, 18 k-points, further k-points of its own for the field's response): 95 s on 16 vCPUs (Intel Xeon).", "Together these used 98 vCPU-minutes."]}}